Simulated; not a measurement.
{"formula": "EuZn2P2", "space_group": "P-3m1", "property": "relaxed structure and ground state", "method": {"name": "vdW-DF3-opt2", "program": "VASP 6.6.1", "in_general": "The crystal is relaxed with density functional theory in VASP, a plane-wave PAW code, using vdW-DF3-opt2, a nonlocal van der Waals functional, with spin. DFT starts from a learned potential's guess (PET-MAD or PET-OMat) where that lies near the starting structure, and from the starting structure too where the guess goes far. A few collinear magnetic orders are tried wherever a moment survives, and the relaxation keeps the starting symmetry unless such an order lowers it. All this is at 0 K, for perfectly ordered crystals, without zero-point energy, spin–orbit coupling or a Hubbard U. VASP gives the energies, forces and stresses, and our own optimiser moves the atoms and the cell, with the stress corrected for the finite cutoff."}, "caution": "Some of these results are doubtful; see the notes after them.", "structure": {"cell": {"a": 4.055, "c": 6.786}, "sites": [["Eu", "1a", 0, 0, 0], ["Zn", "2d", "1/3", "2/3", 0.3637], ["P", "2d", "1/3", "2/3", 0.7348]], "relaxed_in": "vdW-DF3-opt2", "starting_structure": "a calculated one from the Materials Project", "before_relaxation": {"space_group": "P-3m1", "cell": {"a": 4.064, "c": 6.911}, "sites": [["Eu", "1a", 0, 0, 0], ["Zn", "2d", "1/3", "2/3", 0.3659], ["P", "2d", "1/3", "2/3", 0.7298]]}}, "values": {"volume_Å3_per_atom": 19.33, "density_g_per_cm3": 5.92, "formation_energy_eV_per_atom": -0.764, "band_gap_eV": 0.0, "magnetic_order": "ferromagnetic", "net_spin_moment_μB_per_formula_unit": 6.99, "largest_atomic_spin_moment_μB": 6.7}, "notes_on_the_results": {"notes": ["Relaxed EuZn₂P₂: space group P-3m1, 5 atoms in the primitive cell, 19.33 Å³ per atom, 5.92 g/cm³", "Neighbours: Eu has 6 P at 2.95 Å and 6 Zn at 3.40 Å [EuP₆ octahedron, angles 87 to 93°]. Zn has 4 P (3 at 2.43 and 1 at 2.52 Å), 3 Zn at 2.98 Å and 3 Eu at 3.40 Å [ZnP₄ tetrahedron, angles 106 to 113°]. P has 4 Zn (3 at 2.43 and 1 at 2.52 Å) and 3 Eu at 2.95 Å.", "Formation energy: −0.764 eV per atom, from bcc Eu (space group Im-3m, antiferromagnetic in vdW-DF3-opt2), hcp Zn (space group P6_3/mmc) and black P (space group Cmce; measured enthalpies usually start from red P or else from white P, which lies higher).", "Magnetism: ferromagnetic, with a net moment of 6.99 μB per formula unit (μ₀M = 0.843 T). The moments within atomic spheres, whose radii are about 0.4 of each atom's shortest bond and so grow with it, are Eu 6.70 μB.", "This is the lowest state found from seven collinear starts. On the structure relaxed from parallel spins, rougher runs with fewer k-points give the states these energies in meV per Eu, by the share of Eu–Eu pairs that are opposed: parallel, 0; none at 4.06 Å, all at 6.79 Å and none at 7.02 Å, +7.9; 1/3 at 4.06 Å, none at 6.79 Å and 2/3 at 7.02 Å, +23; 2/3 at 4.06 Å, all at 6.79 Å and 2/3 at 7.02 Å, +31. With each relaxed and with the full k-points, the best other state lies 7.1 meV per Eu higher. The list leaves out further states, from +32 up.", "Band gap (vdW-DF3-opt2): none, as the valence and conduction bands overlap, by at least 0.41 eV. The density of states at the Fermi level, averaged over about 0.1 eV, is 0.22 per eV per atom. Its spin polarisation is 91%, in favour of the majority spin. It is on the verge of being a half-metal, and isn't counted as one: the minority spin has a gap of 0.81 eV, with the Fermi level within 0.05 eV of its upper edge. But vdW-DF3-opt2 puts europium's filled 4f states too high, which often closes a gap, and makes what is said of the two spins unreliable. The electrons here nearly fill whole bands, so the real crystal may well be a semiconductor."], "on_the_method": {"caveats": ["The density of states at the Fermi level, averaged over about 0.1 eV, is 0.22 per eV per atom. Its spin polarisation is 91%, in favour of the majority spin. It is on the verge of being a half-metal, and isn't counted as one: the minority spin has a gap of 0.81 eV, with the Fermi level within 0.05 eV of its upper edge. But vdW-DF3-opt2 puts europium's filled 4f states too high, which often closes a gap, and makes what is said of the two spins unreliable."]}}, "run_times": {"this_calculation": ["VASP, vdW-DF3-opt2 single point, 7 runs (spin-polarised): from 54 s (5 atoms, 288 k-points, light settings) to 3.2 min (10 atoms, 144 k-points, light settings) on 16 vCPUs, summing to 15 min.", "VASP, vdW-DF3-opt2 single point, 3 runs (20 atoms, 72 k-points, spin-polarised, light settings): 5.4 to 12 min each on 32 vCPUs (AMD EPYC), summing to 25 min.", "The learned potential PET-OMat, finite-difference Hessian to precondition DFT's relaxation, 2 runs: 13 s (5 atoms) and 13 s (10 atoms) on 4 vCPUs (AMD EPYC).", "VASP, vdW-DF3-opt2 relaxation, 2 runs (spin-polarised, 3 steps): 2.8 min (5 atoms, 243 k-points) and 8.3 min (10 atoms, 288 k-points) on 16 vCPUs (Intel Xeon).", "VASP, vdW-DF3-opt2 single point with band energies (5 atoms, 576 k-points, bands at 630 k-points, spin-polarised): 6.9 min on 16 vCPUs (Intel Xeon).", "Together these used 22 vCPU-hours."]}}